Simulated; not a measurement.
{"formula": "RbOH·H2O", "space_group": "Cmc2_1", "property": "point defect", "of": {"defect": "interstitial Rb"}, "method": {"name": "r²SCAN supercell at one k-point, searched from several starting structures in PBEsol, corrected for its size, and set against HSE06's band edges", "program": "VASP 6.6.1, with our DFT code for the band edges and the permittivity, and pydefect 0.10.1 for the correction"}, "notes": ["Charges from +1 to −1 were calculated, in a supercell of 72 atoms whose images lie 10.3 Å apart. There, at one mean-value k-point, away from Γ, VASP relaxed seven defect structures with PBEsol, and then, with r²SCAN, the best at each charge that the defect held. A relaxation stops, often at its first step in the second functional, once it is predicted to gain under 4 meV more in the first or 8 meV in the second, and that gain is counted. One that runs out of steps may have up to 50 meV left. The size correction (after Kumagai and Oba) uses a static permittivity of 5.1 to 8.0 by axis.", "The remaining notes are on the crystal's structure and ground state.", "The gap in r²SCAN is typically 20 to 30% too narrow, by our tests."], "caution": "Some of these results are doubtful; see the notes after them.", "values": {"stable_charges": null, "transition_levels": null, "formation_energy_with_fermi_level_at_valence_band_top_eV": null, "formation_energy_with_fermi_level_in_mid_gap_eV": null}, "structure": {"cell": {"a": 4.225, "b": 10.909, "c": 5.973}, "sites": [["Rb", "4a", 0, 0.1526, 0], ["O", "4a", 0, 0.1592, 0.4905], ["O", "4a", 0, 0.4666, 0.1015], ["H", "4a", 0, 0.4892, 0.2582], ["H", "8b", 0.1914, 0.1088, 0.5355]], "relaxed_in": "r²SCAN", "starting_structure": "a calculated one from the Materials Project"}, "ground_state": {"method": "r²SCAN", "program": "our DFT code", "energy_above_hull_meV_per_atom": 0, "magnetic_order": "none"}, "notes_on_the_results": {"notes": ["The band edges are HSE06's, by our DFT code, 6.1 eV apart. Aligned by the mean electrostatic potential, HSE06's valence-band top lies 0.79 eV below r²SCAN's, and its conduction-band bottom 0.28 eV above r²SCAN's, whose gap is 5.07 eV with the supercell's settings. Unless it is said below, a deep level stays put while those edges move, so its depth changes by that edge's shift.", "The defect's levels aren't settled, since at a charge of −1 the whole cell rearranged. Started from the same rearrangement, the perfect supercell gains nothing that matters in PBEsol, so the rearrangement is the defect's own, and reaches too far for this cell.", "The study goes on without counting those runs of the defect, so none of the numbers below is settled. As the Fermi level rises through the gap, the defect's charge goes from +1 to 0. (+1/0) lies 5.97 eV above the valence-band top and 0.17 eV below the conduction-band bottom.", "At a charge of +1, it has 7 O at 2.62 to 3.09 Å, 5 H at 2.70 to 2.84 Å and 2 Rb at 3.17 Å, and one H atom has moved 2.6 Å away from it. At a charge of 0, with one unpaired electron and 38% of the atoms' spin on one Rb and one O, it has 5 O at 2.59 to 2.94 Å, 4 H at 2.66 to 2.88 Å and 2 Rb at 3.12 to 3.15 Å, and one H atom has moved 2.5 Å away from it.", "Formation energy, not settled: 1.35 eV with the Fermi level in mid-gap (−1.72 eV at the valence-band top and 4.26 eV at the conduction-band bottom), under the conditions of growth that favour the defect most, with a chemical potential, counted from the element at 0 K, of −1.41 eV for Rb, in equilibrium with H₂ gas at 1000 K and 1 bar and solid RbOH from the Materials Project. Under the conditions that favour it least, it costs 0.93 eV more. Where the energy is below zero, the defect would form until it had moved the Fermi level.", "At a charge of 0 the defect can capture a hole from the valence-band top, which frees 5.97 eV. Its luminescence isn't settled, since its levels aren't, so these numbers are only for information. The atoms then move, by 6.3 amu^½ Å in mass-weighted distance, and give 1.27 eV to phonons, so the emission peaks at 4.70 eV. Of that relaxation, 0.53 eV is the correction for the cell's size, mostly for the ions' polarisation beyond it. The motion and its forces are only those within the cell. By the forces that set off that motion, the phonons' mean energy is 124 meV, and so the Huang–Rhys factor is 10. That makes the band 0.93 eV wide at half its height in the cold, and 0.94 eV at 300 K. The two states' parabolas cross 4.4 eV up, which is the classical barrier to capture without light. Any error in HSE06's gap passes into these energies.", "At a charge of +1 and −1 at least one starting structure didn't settle, or rearranged the whole cell, and is left out.", "These further numbers aren't settled. Another state at a charge of −1 isn't counted, since the whole cell rearranged. If it is counted, then by r²SCAN's own states, at +1, 0 and −1, the uncounted state at a charge of −1 misses being stable by 0.81 eV.", "Only its likeliest places were calculated, so a lower one may have been missed. At a charge of +1 and 0 it has pushed one H so far that it may have taken that atom's site, and left that atom as the interstitial. The two may then cost less apart. Only the nearest neighbours are listed, so longer bonds may be left out.", "Another form of this crystal is 1 meV per atom lower, so this one may be unstable to a distortion that this supercell can't hold."], "on_the_method": {"known_error": "This sort of defect wasn't checked systematically, but donors' levels deeper than 0.1 eV were 0.4 eV from measured ones on average, and anion vacancies' 0.6 eV; formation energies were 0.5 eV off for Schottky and Frenkel pairs, nearly all in halides, and a like calculation of neutral oxygen vacancies was 0.8 eV off."}}, "run_times": {"this_property": ["Our DFT code, r²SCAN single point (12 atoms, 80 k-points): 7 s on 4 vCPUs (Intel Xeon).", "Our DFT code, HSE06 single point with band energies (12 atoms, 48 k-points, bands at 1 k-point): 20 s on 16 vCPUs (Intel Xeon).", "Our DFT code, r²SCAN single point with band energies (12 atoms, 144 k-points, bands at 4 k-points): 13 s on 4 vCPUs (Intel Xeon).", "Our DFT code, r²SCAN DFPT Γ-point phonons, permittivity and Born charges with their ground state (12 atoms, 80 k-points, further k-points of its own for the field's response): 17 s on 16 vCPUs (AMD EPYC).", "pydefect, finite-size charge corrections, 11 runs: 2 to 3 s each on 4 vCPUs (AMD EPYC), summing to 27 s.", "Its runs, timed or not, include those on the perfect crystal, and any on an element, but not those behind its hull of competing phases."]}}